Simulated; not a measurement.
{"formula": "Pd8Si2Te", "space_group": "C2/m", "property": "optical response and colour of a metal", "method": {"name": "r²SCAN", "program": "dft", "known_error": "In our tests on 21 metals, its reflectance near 633 nm missed the measured one by 4 percentage points in the median, but by 19 to 28 in copper, TiN and AuAl₂, and in an earlier test by 38 in VN."}, "notes": ["The spectrum is that of independent particles, without local fields or spin–orbit coupling. The free electrons' damping isn't calculated, but taken as 0.1 eV. The transitions between bands are smeared by 0.1 eV, and their lifetimes, which would smooth peaks and dips, are left out.", "A reflectance is a flat surface's at normal incidence, and the colour is that of its mirror reflection in daylight. They and ε are means over polarisations. The film is free-standing and has that mean ε, and the sunlight is AM1.5G. The sphere is far smaller than the wavelength, and a value for a range is a mean over photon energy.", "The lowest plasmon is taken as the first energy at which ε₁ rises through zero with an ε₂ under 2, or under 5 if that zero is sharp. The strongest peak of energy loss can lie far higher. Over 8 eV ε₁ often grazes zero, so the plasmon can be many eV wide, and another zero could have counted. Its energy hasn't been tested against measurement."], "values": {"unscreened_plasma_energy_of_free_electrons_eV": 4.55, "least_unscreened_plasma_energy_over_polarisations_eV": 3.82, "polarisation_of_plasmon_and_onset": "in the direction in which the crystal conducts best", "lowest_plasmon_eV": 16.67, "interband_onset_eV": null, "reflectance_percent": {"450 nm": 50, "550 nm": 54, "633 nm": 57, "650 nm": 57}, "permittivity_at_633_nm": {"ε1": -4.4, "ε2": 18}, "interband_ε2": {"0.5 eV": 73, "0.75 eV": 50, "1 eV": 30, "1.25 eV": 23, "1.5 eV": 22, "2 eV": 17, "3 eV": 11, "5 eV": 5.8}, "plasmonic_quality_−ε1/ε2_at_633_nm": 0.24, "colour_CIELAB": {"L*": 79, "a*": 1, "b*": 4, "C*": 4}, "sunlight_absorbed_by_an_opaque_piece_percent": 39, "daylight_through_a_10_nm_film_percent": 28, "width_of_hyperbolic_range_eV": 0.0, "absorption_of_a_small_sphere_in_water_um2_per_um3": {"400 to 700 nm": 19, "700 to 1350 nm": 5.8}, "mean_interband_ε2_from_800_to_2500_nm": 37}, "structure": {"cell": {"a": 15.013, "b": 3.898, "c": 6.204, "beta": 110.23}, "sites": [["Pd", "4i", 0.0953, 0, 0.4707], ["Pd", "4i", 0.1775, 0, 0.9564], ["Pd", "4i", 0.2966, 0, 0.682], ["Pd", "4i", 0.4607, 0, 0.2541], ["Si", "4i", 0.3114, 0, 0.3096], ["Te", "2a", 0, 0, 0]], "relaxed_in": "r²SCAN", "starting_structure": "a calculated one from the Alexandria database"}, "ground_state": {"method": "r²SCAN", "program": "dft", "energy_above_hull_meV_per_atom": 16, "magnetic_order": "none"}, "notes_on_the_results": {"notes": ["The free electrons' plasma energy is 4.55 eV (5.0 along b, 4.8 at 9° from c and 3.8 nearly perpendicular to the bc plane). The plasmon is given for light polarised in the direction in which the crystal conducts best. That polarisation's ε₁ first rises through zero at 4.84 eV, but with an ε₂ of 6.5 that is too damped to count as a plasmon. The lowest zero that is sharp, or has little loss, is the plasmon at 16.67 eV.", "For light polarised in the direction in which the crystal conducts best, the ε₂ of the transitions between bands is already over 1 at 0.3 eV, the lowest energy that is looked at, so no onset is given. A clear window, in which it stays under 1 just above the plasmon, is looked for only where the plasmon lies under 5 eV.", "At 633 nm, depending on the polarisation, the reflectance runs from 53 to 61%, a contrast of 8 points.", "The absorption of a small sphere of it in water has no strong, clear peak between 0.5 and 5 eV, but rises to 71 μm² per μm³ by 5 eV. The sphere's plasmon needs ε₁ near −3.5 and a small ε₂.", "From 4.84 eV to 6.14 eV, ε₁ is negative for one polarisation and positive for another. But to count as hyperbolic it has to be larger in size than ε₂ in both, and no such range is 0.05 eV wide. Within that stretch it comes nearest at 5.92 eV, where ε is −0.37 + 5.3i along b and 0.72 + 4.6i at 20° from a."]}, "run_times": {"this_property": ["r²SCAN single point with independent-particle optics (11 atoms, 405 k-points, 177 bands, k·p interpolation between the k-points): 84 s on 16 vCPUs (AMD EPYC)."]}}